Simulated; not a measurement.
{"formula": "CoSn2O5", "space_group": "Cmcm", "property": "surface energy and band edges", "of": {"face": "(1 1 0)", "termination": "2 O, with O at 0.31 Å beneath it as cut"}, "method": {"name": "r²SCAN+U (U = 2.3 eV on Co) on a slab", "program": "dft", "known_error": "Magnets with a gap are untested, and on ten faces of other crystals ionisation energies were on average 0.8 eV too low in r²SCAN and 0.4 eV off in HSE06, and up to 1.7 and 1.1 too low. No slab in those tests had a U."}, "notes": ["The slab was started in the crystal's magnetic order, and no other was tried at the face.", "The moments are sizes, for each element's outermost atoms, however deep those lie. Each is within a sphere whose radius is about 0.4 of its atom's shortest bond, so a change in that bond at the face changes the value by that alone.", "The cut breaks 7.0 Sn–O (2.06 Å) and 3.5 Co–O (2.18 Å) bonds per nm², for the two new faces together.", "In the slab's middle, the orbitals that have a U started from the crystal's own filling. Near its faces they went on from a thinner slab's, which had started from that too. The free atoms were slightly shaken. The outer ions' other fillings weren't searched, and one may lie lower.", "The slab is bare and stoichiometric. A learned potential (PET-OMat) chose its cut and starting positions, from which r²SCAN+U relaxed it, with its middle held. A reconstruction may have been missed.", "The values leave out spin–orbit coupling.", "The remaining notes are on the crystal's structure and ground state.", "In our tests on oxides, the gap in r²SCAN with a U missed measured ones by 0.5 eV on average, and was about as often too wide as too narrow.", "r²SCAN+U can choose the wrong magnetic order, or give one to a crystal that really has none."], "values": {"surface_energy_J_per_m2": 0.9, "ionisation_energy_eV": 6.18, "electron_affinity_eV": 4.65, "gap_at_face_eV": 1.53, "tensile_surface_stress_averaged_over_directions_N_per_m": 1.1, "outer_atoms_move_out_from_slab_middle_A": {"O": -0.03}, "moment_within_spheres_of_topmost_atoms_μB": {"Co": 2.55}, "their_moment_within_spheres_in_the_crystal_μB": {"Co": 2.56}}, "structure": {"cell": {"a": 3.937, "b": 10.351, "c": 10.255}, "sites": [["Co", "4c", 0, 0.1862, 0.25], ["Sn", "8f", 0, 0.1363, 0.5668], ["O", "4c", 0, 0.777, 0.25], ["O", "8f", 0, 0.0515, 0.1137], ["O", "8f", 0, 0.3059, 0.0628]], "relaxed_in": "r²SCAN+U (U = 2.3 eV on Co)", "starting_structure": "a calculated one from the Open Quantum Materials Database", "slab": {"atoms": 96, "thickness_A": 22.1, "surface_cell": {"a": 5.54, "b": 10.26, "gamma": 90.0}}}, "ground_state": {"method": "r²SCAN+U", "program": "dft", "energy_above_hull_meV_per_atom": 49, "magnetic_order": "antiferromagnetic"}, "notes_on_the_results": {"notes": ["A calculation of the band edges in HSE06 failed."]}, "run_times": {"this_property": ["The learned potential PET-OMat, first guess at the structure, which DFT may not use (32 atoms): 11 s on 4 vCPUs (Intel Xeon).", "The learned potential PET-OMat, screening and relaxations of candidate slabs, 5 runs: from 9 s (at most 96 atoms) to 12 min (at most 200 atoms, 6 faces) on 16 vCPUs (AMD EPYC), summing to 22 min.", "r²SCAN+U relaxation in a fixed cell, 9 runs (spin-polarised): from 74 s (32 atoms, 32 k-points, 5 steps) to 20 min (192 atoms, 2 k-points, cell with vacuum, 8 steps) on 16 vCPUs (Intel Xeon), summing to 53 min.", "r²SCAN+U relaxation in a fixed cell, 2 runs (288 atoms, 2 k-points, spin-polarised, cell with vacuum, 5 steps): 10 to 11 min each on 32 vCPUs (Intel Xeon).", "r²SCAN+U single point, 14 runs (spin-polarised): from 18 s (32 atoms, 6 k-points, cell with vacuum) to 19 min (288 atoms, 2 k-points, cell with vacuum) on 16 vCPUs (Intel Xeon), summing to 50 min.", "r²SCAN+U single point with band energies, 5 runs (spin-polarised): from 20 s (32 atoms, 24 k-points, bands at 1 k-point) to 45 min (288 atoms, 2 k-points, bands at 10 k-points, cell with vacuum) on 16 vCPUs (Intel Xeon), summing to 96 min.", "HSE06 single point with band energies (32 atoms, 24 k-points, bands at 2 k-points, spin-polarised): 2.8 min on 16 vCPUs (Intel Xeon).", "HSE06 single point, unfinished (64 atoms, 6 k-points, spin-polarised, cell with vacuum): 10 h on 16 vCPUs (Intel Xeon).", "HSE06 single point (32 atoms, 6 k-points, spin-polarised, cell with vacuum): 53 min on 16 vCPUs (Intel Xeon).", "Together these used 245 vCPU-hours.", "These runs were for 4 cuts of its faces together."]}}